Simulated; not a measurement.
{"material": "amorphous Si₀.₆Ba₀.₄O₁.₆ on GaN", "family": "amorphous insulators on GaN and silicon carbide", "design": {"channel": "GaN", "host": "Si", "guest": "Ba", "share": 0.4, "nitrogen": 0}, "what": "one periodic stack of amorphous Si₀.₆Ba₀.₄O₁.₆ and GaN(0001), with two interfaces", "formula": "Ba17Ga120H18N120O78Si26", "method": "Quenched from the melt with the learned potential PET-MAD, and partly relaxed in r²SCAN with the channel's inner planes held. The barriers use this stack's line-up, HSE06 edges for the channel, and dielectric-dependent PBE0 edges for the vibrating glass. The channel is two mirrored halves, whose backs are capped with hydrogen and face each other across a gap.", "check_against_measurements": {"summary": "Barriers for holes were compared with 18 photoemission values from three groups, mostly of simple oxides on GaN. A change of insulator within one group's values was 0.63 eV off, against 1.03 eV for predicting no change, but among the metal oxides alone it was hardly better than predicting no change. Barriers for electrons failed the same check (1.6 eV off, no better than no change), and oxynitrides, the interface's own dipole and the other properties are unchecked.", "properties": {"barrier for holes": {"bar": "missed, with an error in a change of 0.63 eV, where 0.5 was allowed and predicting no change gives 1.03", "least_change_taken_as_resolved": "0.65 eV"}}, "failed": {"barrier for electrons": "an error in a change of 1.63 eV, against a bar of 0.50 and 1.60 for predicting no change"}}, "known_limit": "Against 12 measured cases on GaN and SiC, ten of this method's conduction edges were within about 0.8 eV, as often high as low. MgO's was about 3 eV too low, and that of an oxide of Al and Ti 1.5 eV too high. So a change in the barrier for electrons between insulators was no better than predicting none.", "caveats": ["By our own rule, a cell is partly crystallised if its cations' strongest Bragg peak is over half a perfect crystal's. Glassy ones have 0.15 to 0.4 of it, and some lie between.", "The hybrid's gaps of these glasses can miss those of real films by about 2 eV either way. Silica's is 9.9 eV against a measured 8.9 (Afanas'ev and Stesmans, 2000), and MgO's barriers on GaN are 2.3 eV for holes and 0.1 for electrons, against a measured 1.2 and 2.8 (Supardan and colleagues, 2019)."], "against_photoemission": "This very pair wasn't compared. In the check's SiO₂ on GaN, the barrier for holes is within 0.1 eV of the median of 2 series of measurements (whose values span 1.2 eV). This design may miss by another amount.", "quench_ps": 13.8, "partly_crystallised": false, "strongest_bragg_peak_of_the_cations": 0.215, "barriers_ev": {"electrons": 3.451, "holes": 0.7}, "r2scan_gap_at_one_k_point_ev": 1.422, "largest_force_left_ev_angstrom": 0.037, "structure_from_learned_potential": {"lattice_angstrom": [[9.567, 5.524, 0.0], [-9.567, 5.524, 0.0], [0.0, 0.0, 49.841]], "sites_fractional": [["Ga", 0.0013, 0.4974, 0.5645], ["Ga", 0.1596, 0.8296, 0.5641], ["Ga", 0.9989, 1.0, 0.5606], ["Ga", 0.1637, 0.329, 0.5642], ["Ga", 0.3371, 0.6687, 0.5648], ["Ga", 0.3275, 0.1648, 0.5648], ["Ga", 0.4966, 0.4989, 0.556], ["Ga", 0.6668, 0.8393, 0.5649], ["Ga", 0.4977, 0.0033, 0.564], ["Ga", 0.669, 0.3327, 0.5566], ["Ga", 0.8343, 0.6704, 0.5642], ["Ga", 0.8351, 0.1656, 0.5633], ["N", 0.1681, 0.6648, 0.5514], ["N", 0.3275, 0.9988, 0.5513], ["N", 0.1671, 0.1676, 0.5492], ["N", 0.3303, 0.4989, 0.55], ["N", 0.5003, 0.8374, 0.5509], ["N", 0.5001, 0.3319, 0.55], ["N", 0.665, 0.6685, 0.5515], ["N", 0.831, 0.9984, 0.5492], ["N", 0.6675, 0.1664, 0.5494], ["N", 0.8347, 0.5029, 0.5507], ["N", 0.9966, 0.8306, 0.5491], ["N", 0.0003, 0.3322, 0.5504], ["Ga", 0.1672, 0.6667, 0.5118], ["Ga", 0.332, 0.9994, 0.5118], ["Ga", 0.1668, 0.1672, 0.5108], ["Ga", 0.3302, 0.4998, 0.5104], ["Ga", 0.5001, 0.8339, 0.5116], ["Ga", 0.4984, 0.3311, 0.5096], ["Ga", 0.669, 0.6697, 0.5108], ["Ga", 0.8331, 0.9998, 0.5107], ["Ga", 0.6669, 0.1644, 0.5102], ["Ga", 0.8359, 0.5024, 0.5107], ["Ga", 0.0005, 0.8334, 0.5106], ["Ga", 0.0, 0.3329, 0.5114], ["N", 0.0, 0.5, 0.498], ["N", 0.1667, 0.8333, 0.498], ["N", 0.0, 0.0, 0.498], ["N", 0.1667, 0.3333, 0.498], ["N", 0.3333, 0.6667, 0.498], ["N", 0.3333, 0.1667, 0.498], ["N", 0.5, 0.5, 0.498], ["N", 0.6667, 0.8333, 0.498], ["N", 0.5, 0.0, 0.498], ["N", 0.6667, 0.3333, 0.498], ["N", 0.8333, 0.6667, 0.498], ["N", 0.8333, 0.1667, 0.498], ["Ga", 0.0, 0.5, 0.4587], ["Ga", 0.1667, 0.8333, 0.4587], ["Ga", 0.0, 0.0, 0.4587], ["Ga", 0.1667, 0.3333, 0.4587], ["Ga", 0.3333, 0.6667, 0.4587], ["Ga", 0.3333, 0.1667, 0.4587], ["Ga", 0.5, 0.5, 0.4587], ["Ga", 0.6667, 0.8333, 0.4587], ["Ga", 0.5, 0.0, 0.4587], ["Ga", 0.6667, 0.3333, 0.4587], ["Ga", 0.8333, 0.6667, 0.4587], ["Ga", 0.8333, 0.1667, 0.4587], ["N", 0.1667, 0.6667, 0.4459], ["N", 0.3333, 1.0, 0.4459], ["N", 0.1667, 0.1667, 0.4459], ["N", 0.3333, 0.5, 0.4459], ["N", 0.5, 0.8333, 0.4459], ["N", 0.5, 0.3333, 0.4459], ["N", 0.6667, 0.6667, 0.4459], ["N", 0.8333, 1.0, 0.4459], ["N", 0.6667, 0.1667, 0.4459], ["N", 0.8333, 0.5, 0.4459], ["N", 0.0, 0.8333, 0.4459], ["N", 1.0, 0.3333, 0.4459], ["Ga", 0.1667, 0.6667, 0.4066], ["Ga", 0.3333, 1.0, 0.4066], ["Ga", 0.1667, 0.1667, 0.4066], ["Ga", 0.3333, 0.5, 0.4066], ["Ga", 0.5, 0.8333, 0.4066], ["Ga", 0.5, 0.3333, 0.4066], ["Ga", 0.6667, 0.6667, 0.4066], ["Ga", 0.8333, 1.0, 0.4066], ["Ga", 0.6667, 0.1667, 0.4066], ["Ga", 0.8333, 0.5, 0.4066], ["Ga", 0.0, 0.8333, 0.4066], ["Ga", 1.0, 0.3333, 0.4066], ["N", 0.0, 0.5, 0.3938], ["N", 0.1667, 0.8333, 0.3938], ["N", 0.0, 0.0, 0.3938], ["N", 0.1667, 0.3333, 0.3938], ["N", 0.3333, 0.6667, 0.3938], ["N", 0.3333, 0.1667, 0.3938], ["N", 0.5, 0.5, 0.3938], ["N", 0.6667, 0.8333, 0.3938], ["N", 0.5, 0.0, 0.3938], ["N", 0.6667, 0.3333, 0.3938], ["N", 0.8333, 0.6667, 0.3938], ["N", 0.8333, 0.1667, 0.3938], ["Ga", 0.0, 0.5, 0.3545], ["Ga", 0.1667, 0.8333, 0.3545], ["Ga", 0.0, 0.0, 0.3545], ["Ga", 0.1667, 0.3333, 0.3545], ["Ga", 0.3333, 0.6667, 0.3545], ["Ga", 0.3333, 0.1667, 0.3545], ["Ga", 0.5, 0.5, 0.3545], ["Ga", 0.6667, 0.8333, 0.3545], ["Ga", 0.5, 0.0, 0.3545], ["Ga", 0.6667, 0.3333, 0.3545], ["Ga", 0.8333, 0.6667, 0.3545], ["Ga", 0.8333, 0.1667, 0.3545], ["N", 0.1667, 0.6667, 0.3417], ["N", 0.3333, 1.0, 0.3417], ["N", 0.1667, 0.1667, 0.3417], ["N", 0.3333, 0.5, 0.3417], ["N", 0.5, 0.8333, 0.3417], ["N", 0.5, 0.3333, 0.3417], ["N", 0.6667, 0.6667, 0.3417], ["N", 0.8333, 1.0, 0.3417], ["N", 0.6667, 0.1667, 0.3417], ["N", 0.8333, 0.5, 0.3417], ["N", 0.0, 0.8333, 0.3417], ["N", 1.0, 0.3333, 0.3417], ["H", 0.3333, 1.0, 0.3212], ["H", 0.1667, 0.1667, 0.3212], ["H", 0.3333, 0.5, 0.3212], ["H", 0.5, 0.8333, 0.3212], ["H", 0.6667, 0.6667, 0.3212], ["H", 0.6667, 0.1667, 0.3212], ["H", 0.8333, 0.5, 0.3212], ["H", 0.0, 0.8333, 0.3212], ["H", 1.0, 0.3333, 0.3212], ["Ga", 0.0011, 0.5012, 0.0064], ["Ga", 0.1666, 0.8359, 0.9997], ["Ga", 0.9994, 0.9994, 0.0022], ["Ga", 0.1734, 0.3366, 0.9978], ["Ga", 0.3321, 0.671, 0.9977], ["Ga", 0.3348, 0.1655, 0.0007], ["Ga", 0.5, 0.4992, 0.0011], ["Ga", 0.6663, 0.834, 0.0011], ["Ga", 0.5038, 0.0007, 0.9977], ["Ga", 0.6661, 0.3293, 0.9985], ["Ga", 0.8338, 0.6682, 0.0007], ["Ga", 0.8355, 0.1639, 0.001], ["N", 0.1646, 0.6697, 0.0133], ["N", 0.3362, 0.9989, 0.012], ["N", 0.1658, 0.1668, 0.0126], ["N", 0.3338, 0.5042, 0.0127], ["N", 0.5008, 0.8358, 0.0125], ["N", 0.504, 0.3329, 0.0133], ["N", 0.6668, 0.6664, 0.0127], ["N", 0.8338, 0.9978, 0.0146], ["N", 0.67, 0.1668, 0.0126], ["N", 0.8311, 0.4982, 0.0122], ["N", 0.9996, 0.8336, 0.014], ["N", 0.0048, 0.3347, 0.0118], ["Ga", 0.1687, 0.669, 0.0526], ["Ga", 0.3345, 1.0, 0.0515], ["Ga", 0.1669, 0.1671, 0.052], ["Ga", 0.3332, 0.501, 0.0515], ["Ga", 0.4999, 0.8341, 0.0515], ["Ga", 0.5008, 0.3333, 0.0521], ["Ga", 0.6663, 0.6668, 0.0521], ["Ga", 0.8331, 0.9991, 0.0529], ["Ga", 0.6663, 0.1662, 0.0517], ["Ga", 0.8311, 0.4993, 0.0525], ["Ga", 0.0004, 0.8335, 0.0526], ["Ga", 0.0012, 0.3319, 0.0524], ["N", 0.0, 0.5, 0.0649], ["N", 0.1667, 0.8333, 0.0649], ["N", 0.0, 0.0, 0.0649], ["N", 0.1667, 0.3333, 0.0649], ["N", 0.3333, 0.6667, 0.0649], ["N", 0.3333, 0.1667, 0.0649], ["N", 0.5, 0.5, 0.0649], ["N", 0.6667, 0.8333, 0.0649], ["N", 0.5, 0.0, 0.0649], ["N", 0.6667, 0.3333, 0.0649], ["N", 0.8333, 0.6667, 0.0649], ["N", 0.8333, 0.1667, 0.0649], ["Ga", 0.0, 0.5, 0.1042], ["Ga", 0.1667, 0.8333, 0.1042], ["Ga", 0.0, 0.0, 0.1042], ["Ga", 0.1667, 0.3333, 0.1042], ["Ga", 0.3333, 0.6667, 0.1042], ["Ga", 0.3333, 0.1667, 0.1042], ["Ga", 0.5, 0.5, 0.1042], ["Ga", 0.6667, 0.8333, 0.1042], ["Ga", 0.5, 0.0, 0.1042], ["Ga", 0.6667, 0.3333, 0.1042], ["Ga", 0.8333, 0.6667, 0.1042], ["Ga", 0.8333, 0.1667, 0.1042], ["N", 0.1667, 0.6667, 0.1171], ["N", 0.3333, 1.0, 0.1171], ["N", 0.1667, 0.1667, 0.1171], ["N", 0.3333, 0.5, 0.1171], ["N", 0.5, 0.8333, 0.1171], ["N", 0.5, 0.3333, 0.1171], ["N", 0.6667, 0.6667, 0.1171], ["N", 0.8333, 1.0, 0.1171], ["N", 0.6667, 0.1667, 0.1171], ["N", 0.8333, 0.5, 0.1171], ["N", 0.0, 0.8333, 0.1171], ["N", 1.0, 0.3333, 0.1171], ["Ga", 0.1667, 0.6667, 0.1563], ["Ga", 0.3333, 1.0, 0.1563], ["Ga", 0.1667, 0.1667, 0.1563], ["Ga", 0.3333, 0.5, 0.1563], ["Ga", 0.5, 0.8333, 0.1563], ["Ga", 0.5, 0.3333, 0.1563], ["Ga", 0.6667, 0.6667, 0.1563], ["Ga", 0.8333, 1.0, 0.1563], ["Ga", 0.6667, 0.1667, 0.1563], ["Ga", 0.8333, 0.5, 0.1563], ["Ga", 0.0, 0.8333, 0.1563], ["Ga", 1.0, 0.3333, 0.1563], ["N", 0.0, 0.5, 0.1692], ["N", 0.1667, 0.8333, 0.1692], ["N", 0.0, 0.0, 0.1692], ["N", 0.1667, 0.3333, 0.1692], ["N", 0.3333, 0.6667, 0.1692], ["N", 0.3333, 0.1667, 0.1692], ["N", 0.5, 0.5, 0.1692], ["N", 0.6667, 0.8333, 0.1692], ["N", 0.5, 0.0, 0.1692], ["N", 0.6667, 0.3333, 0.1692], ["N", 0.8333, 0.6667, 0.1692], ["N", 0.8333, 0.1667, 0.1692], ["Ga", 0.0, 0.5, 0.2084], ["Ga", 0.1667, 0.8333, 0.2084], ["Ga", 0.0, 0.0, 0.2084], ["Ga", 0.1667, 0.3333, 0.2084], ["Ga", 0.3333, 0.6667, 0.2084], ["Ga", 0.3333, 0.1667, 0.2084], ["Ga", 0.5, 0.5, 0.2084], ["Ga", 0.6667, 0.8333, 0.2084], ["Ga", 0.5, 0.0, 0.2084], ["Ga", 0.6667, 0.3333, 0.2084], ["Ga", 0.8333, 0.6667, 0.2084], ["Ga", 0.8333, 0.1667, 0.2084], ["N", 0.1667, 0.6667, 0.2213], ["N", 0.3333, 1.0, 0.2213], ["N", 0.1667, 0.1667, 0.2213], ["N", 0.3333, 0.5, 0.2213], ["N", 0.5, 0.8333, 0.2213], ["N", 0.5, 0.3333, 0.2213], ["N", 0.6667, 0.6667, 0.2213], ["N", 0.8333, 1.0, 0.2213], ["N", 0.6667, 0.1667, 0.2213], ["N", 0.8333, 0.5, 0.2213], ["N", 0.0, 0.8333, 0.2213], ["N", 1.0, 0.3333, 0.2213], ["H", 0.3333, 1.0, 0.2417], ["H", 0.1667, 0.1667, 0.2417], ["H", 0.3333, 0.5, 0.2417], ["H", 0.5, 0.8333, 0.2417], ["H", 0.6667, 0.6667, 0.2417], ["H", 0.6667, 0.1667, 0.2417], ["H", 0.8333, 0.5, 0.2417], ["H", 0.0, 0.8333, 0.2417], ["H", 1.0, 0.3333, 0.2417], ["Si", 0.2614, 0.274, 0.6185], ["O", 0.2499, 0.6868, 0.7147], ["O", 0.8377, 0.1338, 0.8761], ["O", 0.7004, 0.6712, 0.6939], ["Si", 0.3474, 0.6983, 0.6294], ["O", 0.2148, 0.7053, 0.7681], ["O", 0.6111, 0.3545, 0.8285], ["O", 0.688, 0.8579, 0.964], ["O", 0.3374, 0.4071, 0.7074], ["O", 0.5295, 0.0385, 0.9614], ["Si", 0.9865, 0.8272, 0.9513], ["Ba", 0.1806, 0.4167, 0.7754], ["O", 0.9651, 0.6907, 0.7703], ["O", 0.3973, 0.4995, 0.8664], ["Si", 0.6106, 0.1782, 0.9433], ["O", 0.617, 0.0303, 0.7063], ["Ba", 0.7217, 0.2427, 0.6741], ["O", 0.1775, 0.3295, 0.6005], ["Si", 0.0121, 0.502, 0.6304], ["O", 0.2866, 0.1152, 0.8912], ["O", 0.9926, 0.86, 0.6396], ["O", 0.8051, 0.4164, 0.8671], ["O", 0.1528, 0.8146, 0.8651], ["Ba", 0.1902, 0.4786, 0.6807], ["O", 0.0134, 0.5174, 0.8001], ["Ba", 0.1032, 0.5719, 0.8521], ["O", 0.4804, 0.117, 0.65], ["O", 0.8674, 0.0077, 0.639], ["O", 0.215, 0.901, 0.7356], ["O", 0.3196, 0.7027, 0.9634], ["Si", 0.6793, 0.5198, 0.7029], ["O", 0.1474, 0.1413, 0.6388], ["Ba", 0.7784, 0.5412, 0.9146], ["O", 0.3659, 0.3818, 0.6404], ["Si", 0.5699, 0.4703, 0.8184], ["Si", 0.8375, 0.0364, 0.7717], ["O", 0.3664, 0.8531, 0.6324], ["O", 0.5737, 0.4598, 0.7297], ["O", 0.4409, 0.8898, 0.7462], ["Si", 0.5636, 0.6192, 0.8677], ["O", 0.682, 0.8587, 0.6015], ["O", 0.7696, 0.9666, 0.8014], ["O", 0.6967, 0.9993, 0.7539], ["Ba", 0.8298, 0.1995, 0.8251], ["O", 0.9313, 0.2033, 0.7764], ["O", 0.1157, 0.7924, 0.5995], ["Si", 0.4222, 0.2431, 0.9029], ["O", 0.9896, 0.8139, 0.9199], ["O", 0.9093, 0.9512, 0.7599], ["O", 0.8195, 0.1411, 0.599], ["Si", 0.0048, 0.0046, 0.628], ["O", 0.5831, 0.1555, 0.8568], ["Ba", 0.4958, 0.791, 0.792], ["O", 0.8202, 0.0021, 0.9203], ["O", 0.3988, 0.3941, 0.8197], ["Si", 0.3524, 0.334, 0.9532], ["O", 0.7256, 0.1787, 0.9223], ["Si", 0.0775, 0.6713, 0.7871], ["Si", 0.4917, 0.0134, 0.6294], ["Ba", 0.3559, 0.2109, 0.678], ["O", 0.3237, 0.0329, 0.832], ["O", 0.645, 0.539, 0.7913], ["O", 0.3084, 0.5733, 0.8219], ["O", 0.2144, 0.3421, 0.9617], ["Si", 0.743, 0.0721, 0.9017], ["O", 0.4445, 0.894, 0.8474], ["Si", 0.6448, 0.3248, 0.8591], ["O", 0.182, 0.5892, 0.6347], ["O", 0.4286, 0.5819, 0.7494], ["O", 0.1374, 0.7871, 0.8124], ["O", 0.3428, 0.2178, 0.5995], ["Ba", 0.5264, 0.7624, 0.703], ["O", 0.6132, 0.4101, 0.6783], ["Ba", 0.3486, 0.1012, 0.7726], ["O", 0.4899, 0.4785, 0.9643], ["Si", 0.2714, 0.7928, 0.7382], ["O", 0.6326, 0.6305, 0.8961], ["O", 0.9602, 0.9613, 0.9621], ["O", 0.0097, 0.0007, 0.5965], ["Si", 0.1651, 0.8975, 0.8381], ["O", 0.3446, 0.7226, 0.8894], ["Ba", 0.266, 0.8907, 0.9149], ["O", 0.3343, 0.3086, 0.7565], ["Ba", 0.9564, 0.8069, 0.7236], ["O", 0.5826, 0.1698, 0.7477], ["Ba", 0.4681, 0.6704, 0.9317], ["O", 0.5078, 0.0592, 0.5983], ["O", 0.3822, 0.3441, 0.9209], ["Ba", 0.0599, 0.0982, 0.8757], ["O", 0.8676, 0.1394, 0.9661], ["Si", 0.4171, 0.441, 0.7363], ["O", 0.6395, 0.5936, 0.8418], ["O", 0.5463, 0.0635, 0.806], ["Ba", 0.6155, 0.5972, 0.641], ["Ba", 0.8578, 0.793, 0.8042], ["O", 0.5466, 0.3443, 0.8818], ["O", 0.8222, 0.534, 0.715], ["Si", 0.4816, 0.8298, 0.8733], ["Si", 0.3068, 0.4455, 0.838], ["O", 0.1482, 0.3272, 0.8443], ["O", 0.686, 0.3209, 0.9614], ["O", 0.4301, 0.673, 0.6536], ["O", 0.6387, 0.0136, 0.6381], ["O", 0.0574, 0.9536, 0.8359], ["Si", 0.5903, 0.037, 0.7375], ["O", 0.8347, 0.6761, 0.6011], ["O", 0.3838, 0.667, 0.5997], ["O", 0.1354, 0.8616, 0.9643], ["O", 0.3424, 0.1929, 0.9647], ["O", 0.9576, 0.3824, 0.6526], ["Si", 0.8286, 0.993, 0.9526], ["Si", 0.4757, 0.0426, 0.8344], ["Si", 0.9811, 0.7389, 0.6185], ["O", 0.5807, 0.9457, 0.8962], ["O", 0.9595, 0.6136, 0.6386], ["O", 0.5748, 0.7687, 0.8603], ["Si", 0.7517, 0.0061, 0.6179], ["Ba", 0.7571, 0.4237, 0.7619], ["O", 0.8577, 0.6836, 0.964], ["O", 0.4973, 0.1818, 0.9227], ["O", 0.9684, 0.4593, 0.5997]]}, "structure_after_r2scan": {"lattice_angstrom": [[9.567, 5.524, 0.0], [-9.567, 5.524, 0.0], [0.0, 0.0, 49.841]], "sites_fractional": [["Ga", 0.0013, 0.4977, 0.5645], ["Ga", 0.1594, 0.8297, 0.564], ["Ga", 0.9994, 0.0006, 0.5606], ["Ga", 0.1641, 0.3294, 0.5644], ["Ga", 0.3376, 0.6691, 0.5649], ["Ga", 0.3282, 0.1659, 0.5648], ["Ga", 0.4969, 0.4994, 0.5571], ["Ga", 0.6673, 0.8406, 0.565], ["Ga", 0.4979, 0.0044, 0.5641], ["Ga", 0.6695, 0.3326, 0.5574], ["Ga", 0.8345, 0.6708, 0.564], ["Ga", 0.8355, 0.1661, 0.5631], ["N", 0.1685, 0.6654, 0.5514], ["N", 0.3275, 0.9993, 0.5513], ["N", 0.1676, 0.1683, 0.5491], ["N", 0.3307, 0.4995, 0.5501], ["N", 0.5006, 0.8384, 0.5509], ["N", 0.5011, 0.3328, 0.55], ["N", 0.6651, 0.6693, 0.5515], ["N", 0.8316, 0.9991, 0.5491], ["N", 0.6678, 0.1668, 0.5494], ["N", 0.8347, 0.5031, 0.5506], ["N", 0.9968, 0.8314, 0.549], ["N", 0.0009, 0.3328, 0.5503], ["Ga", 0.1673, 0.6667, 0.512], ["Ga", 0.3318, 0.9995, 0.5119], ["Ga", 0.1669, 0.1674, 0.5109], ["Ga", 0.3304, 0.4999, 0.5107], ["Ga", 0.5002, 0.8342, 0.5118], ["Ga", 0.4987, 0.3315, 0.5099], ["Ga", 0.6687, 0.6696, 0.5111], ["Ga", 0.833, 0.9999, 0.5108], ["Ga", 0.667, 0.1647, 0.5104], ["Ga", 0.8356, 0.5022, 0.5109], ["Ga", 0.0004, 0.8335, 0.5107], ["Ga", 0.0003, 0.333, 0.5115], ["N", 0.0, 0.5, 0.498], ["N", 0.1667, 0.8333, 0.498], ["N", 0.0, 0.0, 0.498], ["N", 0.1667, 0.3333, 0.498], ["N", 0.3333, 0.6667, 0.498], ["N", 0.3333, 0.1667, 0.498], ["N", 0.5, 0.5, 0.498], ["N", 0.6667, 0.8333, 0.498], ["N", 0.5, 0.0, 0.498], ["N", 0.6667, 0.3333, 0.498], ["N", 0.8333, 0.6667, 0.498], ["N", 0.8333, 0.1667, 0.498], ["Ga", 0.0, 0.5, 0.4587], ["Ga", 0.1667, 0.8333, 0.4587], ["Ga", 0.0, 0.0, 0.4587], ["Ga", 0.1667, 0.3333, 0.4587], ["Ga", 0.3333, 0.6667, 0.4587], ["Ga", 0.3333, 0.1667, 0.4587], ["Ga", 0.5, 0.5, 0.4587], ["Ga", 0.6667, 0.8333, 0.4587], ["Ga", 0.5, 0.0, 0.4587], ["Ga", 0.6667, 0.3333, 0.4587], ["Ga", 0.8333, 0.6667, 0.4587], ["Ga", 0.8333, 0.1667, 0.4587], ["N", 0.1667, 0.6667, 0.4459], ["N", 0.3333, 1.0, 0.4459], ["N", 0.1667, 0.1667, 0.4459], ["N", 0.3333, 0.5, 0.4459], ["N", 0.5, 0.8333, 0.4459], ["N", 0.5, 0.3333, 0.4459], ["N", 0.6667, 0.6667, 0.4459], ["N", 0.8333, 1.0, 0.4459], ["N", 0.6667, 0.1667, 0.4459], ["N", 0.8333, 0.5, 0.4459], ["N", 0.0, 0.8333, 0.4459], ["N", 1.0, 0.3333, 0.4459], ["Ga", 0.1667, 0.6667, 0.4066], ["Ga", 0.3333, 1.0, 0.4066], ["Ga", 0.1667, 0.1667, 0.4066], ["Ga", 0.3333, 0.5, 0.4066], ["Ga", 0.5, 0.8333, 0.4066], ["Ga", 0.5, 0.3333, 0.4066], ["Ga", 0.6667, 0.6667, 0.4066], ["Ga", 0.8333, 1.0, 0.4066], ["Ga", 0.6667, 0.1667, 0.4066], ["Ga", 0.8333, 0.5, 0.4066], ["Ga", 0.0, 0.8333, 0.4066], ["Ga", 1.0, 0.3333, 0.4066], ["N", 0.0, 0.5, 0.3938], ["N", 0.1667, 0.8333, 0.3938], ["N", 0.0, 0.0, 0.3938], ["N", 0.1667, 0.3333, 0.3938], ["N", 0.3333, 0.6667, 0.3938], ["N", 0.3333, 0.1667, 0.3938], ["N", 0.5, 0.5, 0.3938], ["N", 0.6667, 0.8333, 0.3938], ["N", 0.5, 0.0, 0.3938], ["N", 0.6667, 0.3333, 0.3938], ["N", 0.8333, 0.6667, 0.3938], ["N", 0.8333, 0.1667, 0.3938], ["Ga", 0.0, 0.5, 0.3545], ["Ga", 0.1667, 0.8333, 0.3545], ["Ga", 0.0, 0.0, 0.3545], ["Ga", 0.1667, 0.3333, 0.3545], ["Ga", 0.3333, 0.6667, 0.3545], ["Ga", 0.3333, 0.1667, 0.3545], ["Ga", 0.5, 0.5, 0.3545], ["Ga", 0.6667, 0.8333, 0.3545], ["Ga", 0.5, 0.0, 0.3545], ["Ga", 0.6667, 0.3333, 0.3545], ["Ga", 0.8333, 0.6667, 0.3545], ["Ga", 0.8333, 0.1667, 0.3545], ["N", 0.1667, 0.6667, 0.3417], ["N", 0.3333, 1.0, 0.3417], ["N", 0.1667, 0.1667, 0.3417], ["N", 0.3333, 0.5, 0.3417], ["N", 0.5, 0.8333, 0.3417], ["N", 0.5, 0.3333, 0.3417], ["N", 0.6667, 0.6667, 0.3417], ["N", 0.8333, 1.0, 0.3417], ["N", 0.6667, 0.1667, 0.3417], ["N", 0.8333, 0.5, 0.3417], ["N", 0.0, 0.8333, 0.3417], ["N", 1.0, 0.3333, 0.3417], ["H", 0.3333, 1.0, 0.3212], ["H", 0.1667, 0.1667, 0.3212], ["H", 0.3333, 0.5, 0.3212], ["H", 0.5, 0.8333, 0.3212], ["H", 0.6667, 0.6667, 0.3212], ["H", 0.6667, 0.1667, 0.3212], ["H", 0.8333, 0.5, 0.3212], ["H", 0.0, 0.8333, 0.3212], ["H", 1.0, 0.3333, 0.3212], ["Ga", 0.0017, 0.5014, 0.0059], ["Ga", 0.1664, 0.8358, 0.9995], ["Ga", 0.999, 0.9985, 0.0017], ["Ga", 0.1735, 0.3358, 0.9976], ["Ga", 0.3317, 0.6695, 0.9973], ["Ga", 0.3345, 0.1652, 0.0005], ["Ga", 0.4997, 0.4981, 0.0008], ["Ga", 0.6659, 0.8333, 0.0009], ["Ga", 0.5038, 0.0007, 0.9977], ["Ga", 0.6664, 0.3286, 0.9982], ["Ga", 0.8337, 0.6673, 0.0004], ["Ga", 0.8357, 0.1633, 0.0007], ["N", 0.1652, 0.6699, 0.0131], ["N", 0.3363, 0.9989, 0.012], ["N", 0.1655, 0.166, 0.0126], ["N", 0.3338, 0.503, 0.0126], ["N", 0.5005, 0.8352, 0.0123], ["N", 0.5043, 0.3323, 0.0132], ["N", 0.6665, 0.6656, 0.0126], ["N", 0.834, 0.9972, 0.0145], ["N", 0.6706, 0.1665, 0.0125], ["N", 0.8312, 0.4976, 0.0122], ["N", 0.9993, 0.8333, 0.0139], ["N", 0.005, 0.3344, 0.0117], ["Ga", 0.1687, 0.6691, 0.0524], ["Ga", 0.3345, 1.0, 0.0514], ["Ga", 0.1666, 0.1669, 0.0518], ["Ga", 0.3332, 0.5009, 0.0514], ["Ga", 0.4997, 0.834, 0.0513], ["Ga", 0.5009, 0.3333, 0.0519], ["Ga", 0.6662, 0.6666, 0.052], ["Ga", 0.8332, 0.999, 0.0528], ["Ga", 0.6663, 0.1661, 0.0515], ["Ga", 0.831, 0.4992, 0.0523], ["Ga", 0.0002, 0.8336, 0.0524], ["Ga", 0.0013, 0.3319, 0.0522], ["N", 0.0, 0.5, 0.0649], ["N", 0.1667, 0.8333, 0.0649], ["N", 0.0, 0.0, 0.0649], ["N", 0.1667, 0.3333, 0.0649], ["N", 0.3333, 0.6667, 0.0649], ["N", 0.3333, 0.1667, 0.0649], ["N", 0.5, 0.5, 0.0649], ["N", 0.6667, 0.8333, 0.0649], ["N", 0.5, 0.0, 0.0649], ["N", 0.6667, 0.3333, 0.0649], ["N", 0.8333, 0.6667, 0.0649], ["N", 0.8333, 0.1667, 0.0649], ["Ga", 0.0, 0.5, 0.1042], ["Ga", 0.1667, 0.8333, 0.1042], ["Ga", 0.0, 0.0, 0.1042], ["Ga", 0.1667, 0.3333, 0.1042], ["Ga", 0.3333, 0.6667, 0.1042], ["Ga", 0.3333, 0.1667, 0.1042], ["Ga", 0.5, 0.5, 0.1042], ["Ga", 0.6667, 0.8333, 0.1042], ["Ga", 0.5, 0.0, 0.1042], ["Ga", 0.6667, 0.3333, 0.1042], ["Ga", 0.8333, 0.6667, 0.1042], ["Ga", 0.8333, 0.1667, 0.1042], ["N", 0.1667, 0.6667, 0.1171], ["N", 0.3333, 1.0, 0.1171], ["N", 0.1667, 0.1667, 0.1171], ["N", 0.3333, 0.5, 0.1171], ["N", 0.5, 0.8333, 0.1171], ["N", 0.5, 0.3333, 0.1171], ["N", 0.6667, 0.6667, 0.1171], ["N", 0.8333, 1.0, 0.1171], ["N", 0.6667, 0.1667, 0.1171], ["N", 0.8333, 0.5, 0.1171], ["N", 0.0, 0.8333, 0.1171], ["N", 1.0, 0.3333, 0.1171], ["Ga", 0.1667, 0.6667, 0.1563], ["Ga", 0.3333, 1.0, 0.1563], ["Ga", 0.1667, 0.1667, 0.1563], ["Ga", 0.3333, 0.5, 0.1563], ["Ga", 0.5, 0.8333, 0.1563], ["Ga", 0.5, 0.3333, 0.1563], ["Ga", 0.6667, 0.6667, 0.1563], ["Ga", 0.8333, 1.0, 0.1563], ["Ga", 0.6667, 0.1667, 0.1563], ["Ga", 0.8333, 0.5, 0.1563], ["Ga", 0.0, 0.8333, 0.1563], ["Ga", 1.0, 0.3333, 0.1563], ["N", 0.0, 0.5, 0.1692], ["N", 0.1667, 0.8333, 0.1692], ["N", 0.0, 0.0, 0.1692], ["N", 0.1667, 0.3333, 0.1692], ["N", 0.3333, 0.6667, 0.1692], ["N", 0.3333, 0.1667, 0.1692], ["N", 0.5, 0.5, 0.1692], ["N", 0.6667, 0.8333, 0.1692], ["N", 0.5, 0.0, 0.1692], ["N", 0.6667, 0.3333, 0.1692], ["N", 0.8333, 0.6667, 0.1692], ["N", 0.8333, 0.1667, 0.1692], ["Ga", 0.0, 0.5, 0.2084], ["Ga", 0.1667, 0.8333, 0.2084], ["Ga", 0.0, 0.0, 0.2084], ["Ga", 0.1667, 0.3333, 0.2084], ["Ga", 0.3333, 0.6667, 0.2084], ["Ga", 0.3333, 0.1667, 0.2084], ["Ga", 0.5, 0.5, 0.2084], ["Ga", 0.6667, 0.8333, 0.2084], ["Ga", 0.5, 0.0, 0.2084], ["Ga", 0.6667, 0.3333, 0.2084], ["Ga", 0.8333, 0.6667, 0.2084], ["Ga", 0.8333, 0.1667, 0.2084], ["N", 0.1667, 0.6667, 0.2213], ["N", 0.3333, 1.0, 0.2213], ["N", 0.1667, 0.1667, 0.2213], ["N", 0.3333, 0.5, 0.2213], ["N", 0.5, 0.8333, 0.2213], ["N", 0.5, 0.3333, 0.2213], ["N", 0.6667, 0.6667, 0.2213], ["N", 0.8333, 1.0, 0.2213], ["N", 0.6667, 0.1667, 0.2213], ["N", 0.8333, 0.5, 0.2213], ["N", 0.0, 0.8333, 0.2213], ["N", 1.0, 0.3333, 0.2213], ["H", 0.3333, 1.0, 0.2417], ["H", 0.1667, 0.1667, 0.2417], ["H", 0.3333, 0.5, 0.2417], ["H", 0.5, 0.8333, 0.2417], ["H", 0.6667, 0.6667, 0.2417], ["H", 0.6667, 0.1667, 0.2417], ["H", 0.8333, 0.5, 0.2417], ["H", 0.0, 0.8333, 0.2417], ["H", 1.0, 0.3333, 0.2417], ["Si", 0.2625, 0.2769, 0.6187], ["O", 0.2469, 0.6861, 0.7161], ["O", 0.8342, 0.1291, 0.8758], ["O", 0.7063, 0.6721, 0.6941], ["Si", 0.3465, 0.7003, 0.6294], ["O", 0.2194, 0.7073, 0.7696], ["O", 0.6127, 0.3487, 0.8289], ["O", 0.687, 0.8555, 0.9639], ["O", 0.3486, 0.4254, 0.7068], ["O", 0.5291, 0.0355, 0.9613], ["Si", 0.986, 0.8245, 0.951], ["Ba", 0.184, 0.4137, 0.7765], ["O", 0.9668, 0.6851, 0.7705], ["O", 0.3986, 0.4928, 0.8666], ["Si", 0.6094, 0.1753, 0.9431], ["O", 0.6193, 0.0256, 0.7062], ["Ba", 0.7197, 0.2422, 0.6751], ["O", 0.1767, 0.3306, 0.6005], ["Si", 0.0101, 0.5026, 0.6303], ["O", 0.2855, 0.111, 0.891], ["O", 0.991, 0.8617, 0.6389], ["O", 0.8028, 0.4097, 0.8678], ["O", 0.1549, 0.8104, 0.866], ["Ba", 0.1877, 0.4851, 0.6813], ["O", 0.0152, 0.51, 0.7999], ["Ba", 0.1082, 0.568, 0.8524], ["O", 0.4792, 0.1198, 0.6499], ["O", 0.8696, 0.0131, 0.6388], ["O", 0.2179, 0.9029, 0.7372], ["O", 0.3148, 0.6929, 0.9628], ["Si", 0.6825, 0.5195, 0.703], ["O", 0.1496, 0.1424, 0.6385], ["Ba", 0.7826, 0.5368, 0.9136], ["O", 0.3668, 0.3844, 0.6404], ["Si", 0.5713, 0.4641, 0.8186], ["Si", 0.84, 0.0337, 0.7716], ["O", 0.3661, 0.8558, 0.6311], ["O", 0.5768, 0.4601, 0.7297], ["O", 0.4436, 0.8882, 0.7464], ["Si", 0.5644, 0.6131, 0.8679], ["O", 0.6834, 0.863, 0.6014], ["O", 0.7735, 0.9655, 0.8013], ["O", 0.6981, 0.9958, 0.7539], ["Ba", 0.8307, 0.1983, 0.8242], ["O", 0.9336, 0.2012, 0.7755], ["O", 0.1134, 0.7936, 0.5992], ["Si", 0.4202, 0.2397, 0.9028], ["O", 0.9895, 0.8112, 0.9196], ["O", 0.9105, 0.9478, 0.7596], ["O", 0.8203, 0.1441, 0.5987], ["Si", 0.0057, 0.0076, 0.6278], ["O", 0.5792, 0.1482, 0.8574], ["Ba", 0.5002, 0.7882, 0.792], ["O", 0.8168, 0.9973, 0.9202], ["O", 0.4, 0.3872, 0.8197], ["Si", 0.3503, 0.3311, 0.953], ["O", 0.7235, 0.1751, 0.922], ["Si", 0.0781, 0.666, 0.7879], ["Si", 0.4913, 0.017, 0.6293], ["Ba", 0.3587, 0.2194, 0.6789], ["O", 0.3222, 0.0236, 0.8317], ["O", 0.6448, 0.5306, 0.7912], ["O", 0.3113, 0.5679, 0.8224], ["O", 0.2118, 0.3387, 0.9615], ["Si", 0.7402, 0.0679, 0.9015], ["O", 0.4457, 0.887, 0.847], ["Si", 0.643, 0.3176, 0.8596], ["O", 0.1804, 0.5908, 0.634], ["O", 0.4361, 0.5837, 0.7509], ["O", 0.1297, 0.7757, 0.8139], ["O", 0.3453, 0.2246, 0.5989], ["Ba", 0.5243, 0.7553, 0.7051], ["O", 0.6142, 0.412, 0.678], ["Ba", 0.3563, 0.106, 0.773], ["O", 0.4876, 0.4756, 0.9641], ["Si", 0.273, 0.7936, 0.7397], ["O", 0.6338, 0.6251, 0.8963], ["O", 0.9592, 0.9588, 0.9618], ["O", 0.0102, 0.0047, 0.5961], ["Si", 0.1635, 0.8911, 0.8389], ["O", 0.3445, 0.7156, 0.8891], ["Ba", 0.2678, 0.8889, 0.9143], ["O", 0.3321, 0.3058, 0.7545], ["Ba", 0.9591, 0.8032, 0.7244], ["O", 0.5852, 0.1685, 0.7467], ["Ba", 0.4694, 0.667, 0.9309], ["O", 0.5088, 0.0648, 0.598], ["O", 0.3787, 0.3399, 0.9207], ["Ba", 0.0564, 0.0937, 0.8756], ["O", 0.8667, 0.137, 0.9659], ["Si", 0.4215, 0.4447, 0.7363], ["O", 0.64, 0.5881, 0.8419], ["O", 0.5488, 0.0614, 0.8063], ["Ba", 0.6153, 0.602, 0.6422], ["Ba", 0.8581, 0.7881, 0.8043], ["O", 0.5445, 0.3401, 0.8817], ["O", 0.8236, 0.5279, 0.7145], ["Si", 0.4813, 0.8235, 0.8731], ["Si", 0.3084, 0.4389, 0.8383], ["O", 0.1493, 0.3205, 0.844], ["O", 0.6857, 0.318, 0.9612], ["O", 0.4279, 0.676, 0.6538], ["O", 0.6385, 0.0174, 0.6376], ["O", 0.0562, 0.9477, 0.8366], ["Si", 0.5928, 0.0343, 0.7373], ["O", 0.8332, 0.6767, 0.6008], ["O", 0.3847, 0.6677, 0.5997], ["O", 0.1348, 0.859, 0.9641], ["O", 0.3405, 0.1901, 0.9645], ["O", 0.9557, 0.3824, 0.6523], ["Si", 0.8272, 0.9902, 0.9524], ["Si", 0.4753, 0.0362, 0.8346], ["Si", 0.9791, 0.7395, 0.6184], ["O", 0.5782, 0.9411, 0.8961], ["O", 0.9587, 0.6152, 0.6384], ["O", 0.5764, 0.7634, 0.8607], ["Si", 0.7525, 0.0101, 0.618], ["Ba", 0.7609, 0.4204, 0.7618], ["O", 0.8573, 0.6814, 0.9638], ["O", 0.4959, 0.1795, 0.9228], ["O", 0.9644, 0.4607, 0.5995]]}, "definitions": "The barrier for holes is the channel's valence edge less the insulator's, and that for electrons is the insulator's conduction edge less the channel's. By our own rule, the glass's valence edge passes over one filled level for every 20 anions, which in oxides usually puts it 0.2 to 0.7 eV under the highest, and with nitrogen can put it further. Its conduction edge passes over up to as many empty levels that are spread over fewer than ten atoms.", "run_times": ["r²SCAN and HSE06 on the channel's crystal (4 atoms): 11 s on 16 vCPUs (Intel Xeon).", "melt, quench and vibrations of the glass with PET-MAD, 6 runs (104 atoms): 977 to 2,021 s each on 4 vCPUs (AMD EPYC, Intel Xeon).", "r²SCAN relaxation of the glass in the DFT code, 6 runs (104 atoms): 149 to 1,485 s each on 16 vCPUs (AMD EPYC, Intel Xeon).", "levels of the glass in the DFT code, once with HSE06 and twice with dielectric-dependent PBE0, 6 runs (104 atoms): 160 to 282 s each on 16 vCPUs (AMD EPYC).", "melt and quench of the insulator on the channel with PET-MAD, 10 runs (289 atoms): 1,149 to 2,038 s each on 16 vCPUs (AMD EPYC).", "r²SCAN relaxation of the stack in the DFT code, 10 runs (379 atoms): 399 to 602 s each on 16 vCPUs (AMD EPYC)."]}